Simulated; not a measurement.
{"formula": "CsSnF3", "space_group": "Pnma", "property": "lattice thermal conductivity", "of": {"temperature_K": 300}, "method": {"name": "the phonons' Boltzmann equation with three-phonon, four-phonon and isotope scattering, and wave-like tunnelling between branches, on forces from r²SCAN", "program": "The DFT code, phono3py 4.13 and FourPhonon 1.3, with our own scripts for the force constants", "known_error": "In our tests near 300 K, some in PBEsol, crystals that were too anharmonic for this method or had imaginary modes came out at 0.3 to 4 times the measured value."}, "notes": ["Wavevectors q are in the reciprocal axes of the conventional cell.", "The values leave out spin–orbit coupling.", "The remaining notes are on the crystal's structure and ground state.", "The gap of a halide in r²SCAN is typically 25 to 35% too narrow, by our tests."], "caution": "Some of these results are doubtful; see the notes after them.", "structure": {"cell": {"a": 6.824, "b": 4.467, "c": 14.676}, "sites": [["Cs", "4c", 0.0408, 0.25, 0.1453], ["Sn", "4c", 0.451, 0.25, 0.8873], ["F", "4c", 0.0965, 0.25, 0.3663], ["F", "4c", 0.1879, 0.25, 0.9522], ["F", "4c", 0.2936, 0.25, 0.7688]], "relaxed_in": "r²SCAN", "starting_structure": "a measured one from the Crystallography Open Database"}, "values": {"conductivity_W_per_m_K": null}, "ground_state": {"method": "r²SCAN", "program": "dft", "energy_above_hull_meV_per_atom": 10, "magnetic_order": "none"}, "notes_on_the_results": {"notes": ["The conductivity isn't settled, since at 300 K the calculated widths of its phonons are on average 14.3% of their frequencies, and we trust this perturbation theory only up to 8%. Without four-phonon scattering, whose calculated rates are unsure once they are so high, the mean width would be 9.2%. The fitted force constants give no imaginary phonon.", "The solution itself came to 0.77 W/(m K), as a mean over directions. That and the figures below may be far off, and count as no values. In our tests, crystals that were too anharmonic mostly came out at 0.4 to 0.9 times their measured conductivities, but CuI at 4 times. The force constants were fitted to the forces in 70 randomly displaced supercells, with Born charges found by perturbation theory with r²SCAN.", "By direction, the solution came to 0.41 W/(m K) along a, 1.51 along b and 0.39 along c.", "The heat capacity is 1.71 MJ/(m³ K). In displacements as large as classical thermal motion's, the cubic forces are 30% of the harmonic ones. The strongest bonds set that figure, which says little of a loosely held atom. Over all the modes, most of which carry little heat, the phonons' widths are on average 14.3% of their frequencies, and would be 9.2% without four-phonon scattering. Four-phonon collisions make 22% of the scattering of those that carry the heat.", "Half of the heat is carried by phonons below 44 cm⁻¹, and nine tenths below 247, in a spectrum that reaches 496 and whose widest gap runs from 351 to 405. Half is carried by free paths of over 1.5 nm, in modes that hold 6.8% of the heat capacity. Half is carried by phonons that are faster than 1.3 km/s, and half by those that live longer than 1.5 ps. These medians follow whichever modes still carry the heat, so more scattering can raise them. Those figures are of the mean over directions. In the worst one, half of the heat is carried by modes that hold 0.36% of the heat capacity, and the carriers' velocities have a median component that way of 0.81 km/s, and their lifetimes a median of 3.4 ps. In the best, those are 6.1%, 1.4 km/s and 0.54 ps.", "By frequency, in steps of 50 cm⁻¹ from zero, the shares of the heat are 54, 12, 10, 10, 4 and 5%, with 5% above 300. By branch, counted from the lowest at each wavevector, the first 6 carry 17, 12, 7, 4, 5 and 3%, and the other 54 together 53%.", "These are the 8 modes with the largest shares of the heat on this mesh of 351 wavevectors, each with its number of equivalent wavevectors, its frequency, speed and lifetime, and their joint share: branch 3 at q = (1/9, 0, 0), ×2, 10 cm⁻¹, 1.9 km/s, 29 ps, 1.9%; branch 1 at q = (0, 1/13, 0), ×2, 7 cm⁻¹, 1.3 km/s, 50 ps, 1.8%; branch 2 at q = (0, 0, 1/3), ×2, 9 cm⁻¹, 1.1 km/s, 51 ps, 1.8%; branch 1 at q = (1/9, 0, 0), ×2, 6 cm⁻¹, 1.1 km/s, 58 ps, 1.4%; branch 1 at q = (0, 0, 1/3), ×2, 8 cm⁻¹, 1.1 km/s, 37 ps, 1.3%; branch 2 at q = (1/9, 0, 0), ×2, 8 cm⁻¹, 1.5 km/s, 30 ps, 1.3%; branch 1 at q = (1/9, 0, 1/3), ×4, 12 cm⁻¹, 1.3 km/s, 16 ps, 1.3%; branch 1 at q = (1/9, 1/13, 0), ×4, 9 cm⁻¹, 1.2 km/s, 25 ps, 1.2%. The modes nearest Γ also stand for the longer waves that the mesh misses, so their shares, and those of the lowest frequencies, depend on the mesh. The four-phonon rates are sampled at random, so the lifetime and share of a mode that is scattered mostly that way can be far off.", "It would be 24% higher without four-phonon scattering, the same with one isotope of each element, and 4% lower by relaxation times, which treat every collision as resisting the flow. Tunnelling between modes gives 43% of it, or 0.33 W/(m K), which is left out of the shares of the heat above. Our own correction for the longest sound waves, which phono3py's mesh samples poorly, gives 5% of the conductivity. In grains of 100 nm, whose walls scatter every phonon, it is 0.74 W/(m K), or 96% as much. That includes 0.33 W/(m K) of tunnelling, which was calculated again with the walls' scattering added to the modes' widths. Of the heat in those grains, tunnelling aside, half is carried below 49 cm⁻¹ and nine tenths below 256, and the lowest three branches carry 31%. With tunnelling, the conductivity within such a grain is 0.38 W/(m K) along a, 1.47 along b and 0.36 along c. Tunnelling isn't calculated again for the mean values without four-phonon scattering and with one isotope of each element, but is held at 0.33 W/(m K).", "By the fitted force constants, the lowest optical mode at Γ is 18 cm⁻¹, moving the atoms mostly along b, with 44% of its kinetic energy on Cs, 39% on Sn and 17% on F; and the lowest mode of the waves that double the cell, at q = (0, 0, 1/2), is 12 cm⁻¹, moving the atoms mostly along a, with 43% of its kinetic energy on Cs, 39% on Sn and 18% on F. Under 40 cm⁻¹ the fit can be off by tens of cm⁻¹, and can hide a weak instability. A mode can be low because its atoms are heavy, so these shares needn't show which atom is held most loosely.", "At 300 K its phonons are strongly damped. Heat then also shifts their frequencies, which is left out, and can change the value by a third or more.", "In its harmonic spectrum, by frozen waves, a mode at Γ or on the zone's boundary is too soft, beside the calculation's noise, to be sure of its frequency or that it's real.", "The remaining notes are on the crystal's structure and ground state.", "The crystal's relaxation began in space group P2_1/c with 20 atoms in the primitive cell, and ended within 0.03 Å of the higher symmetry of space group Pnma."]}, "run_times": {"this_property": ["Drawing of randomly displaced supercells: 2 s on 4 vCPUs (AMD EPYC).", "r²SCAN single point, 68 runs: from 7 s (80 atoms, 2 k-points) to 36 s (60 atoms, 12 k-points) on 16 vCPUs (AMD EPYC), summing to 14 min.", "r²SCAN single point, 6 runs (60 atoms, 3 k-points): 22 to 26 s each on 4 vCPUs (AMD EPYC), summing to 2.5 min.", "r²SCAN DFPT permittivity and Born charges with their ground state (20 atoms, 24 k-points, further k-points of its own for the field's response): 41 s on 16 vCPUs (AMD EPYC).", "phono3py and FourPhonon, phonon Boltzmann transport with three-phonon scattering and randomly sampled four-phonon processes, after a fit of force constants to given forces (20 atoms, 351 three-phonon q-points): 3.6 min on 16 vCPUs (Intel Xeon).", "Together these used 5.2 vCPU-hours."]}}